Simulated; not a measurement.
{"series": "Sharp joins with Ag(111)", "what_changes": "the other conductor, and with it the match of the lattices", "about": "These values are gathered from the members' own records, and the series may have further members that aren't given here. A pair of members is compared in the methods that have both. The methods disagree on it if two put it in opposite orders, each by more than any stated margin, and it's otherwise too close to tell if one is within that margin. Signs are counted likewise. A percentage is null where the mean size is within the margin. Agreement between methods doesn't show that they're right.", "quantities": [{"quantity": "the specific resistance at 300 K, in fΩ m²", "methods_and_checks": ["Landauer transmission at zero bias between perfect leads, by plane-wave DFT, with every method on one structure. The value is 1/G − (1/G₁ + 1/G₂)/2, where G₁ and G₂ are the ballistic conductances of the two leads alone. This method missed its lab check. On sharp joins of 27 pairs of elemental metals, the main method differed from the resistances measured in cold, mostly sputtered multilayers by a factor of 1.8 on average, with 16 too high, and several off by over threefold. A magnet counted by a quarter of the sum of its two spins' resistances. Without the 4 pairs that mix most in those samples the mean factor was 1.6. Where two pairs' measurements differ by over 75%, it ordered them rightly 83% of the time. Through a layer of h-BN it was many orders of magnitude under the one measurement, whose transferred sheet may not have been in clean contact. We found no usable measurement for a conducting liner, a residue or a compound's join."], "members": [{"member": "Cu(111)", "note": "3:4 cells of Ag:Cu, with their closest rows 30° apart and strains of up to 0.3%. Other forms, in r²SCAN: 0.249 (0.00 J/m² higher).", "r²SCAN": 0.248, "PBEsol": 0.238, "LAK": 0.262}, {"member": "Ir(111)", "note": "12:13 cells of Ag:Ir, with their closest rows 16° apart and strains of up to 1.3%. Other forms, in r²SCAN: 0.754 (0.01 J/m² higher).", "r²SCAN": 0.712, "PBEsol": 0.705, "LAK": 0.739, "PBEsol+SOC": 0.707}, {"member": "Rh(111)", "note": "13:16 cells of Ag:Rh, with their closest rows 14° apart and strains of up to 1.4%. Other forms, in r²SCAN: 0.576 (0.00 J/m² higher).", "r²SCAN": 0.576, "PBEsol": 0.575, "LAK": 0.566}, {"member": "Ru(0001)", "note": "12:13 cells of Ag:Ru, with their closest rows 16° apart and strains of up to 1.6%. Other forms, in r²SCAN: 1.74 (0.00 J/m² higher).", "r²SCAN": 1.92, "PBEsol": 1.96, "LAK": 1.9}, {"member": "W(110)", "note": "14:15 cells of Ag:W, with their closest rows 0° apart and strains of up to 1.6%. Other forms, in r²SCAN: 3.52 (0.01 J/m² higher).", "r²SCAN": 3.43, "PBEsol": 3.17, "LAK": 4.19, "PBEsol+SOC": 3.41}], "agreement": {"margin": 0.02, "all methods": {"on_each_member's_sign": {"agree": 5, "disagree": 0}, "on_each_pair's_order": {"agree": 10, "disagree": 0}}, "PBEsol against r²SCAN": {"on_each_member's_sign": {"agree": 5, "disagree": 0}, "on_each_pair's_order": {"agree": 10, "disagree": 0}, "mean_difference": -0.0476, "mean_absolute_difference_as_percent_of_the_mean_size": 4.6, "mean_absolute_difference_in_changes_between_members_as_percent_of_their_mean_size": 7.9}, "LAK against r²SCAN": {"on_each_member's_sign": {"agree": 5, "disagree": 0}, "on_each_pair's_order": {"agree": 10, "disagree": 0}, "mean_difference": 0.154, "mean_absolute_difference_as_percent_of_the_mean_size": 12.1, "mean_absolute_difference_in_changes_between_members_as_percent_of_their_mean_size": 20.7}, "PBEsol+SOC against r²SCAN": {"on_each_member's_sign": {"agree": 2, "disagree": 0}, "on_each_pair's_order": {"agree": 1, "disagree": 0}, "mean_difference": -0.0125, "mean_absolute_difference_as_percent_of_the_mean_size": 0.6, "mean_absolute_difference_in_changes_between_members_as_percent_of_their_mean_size": 0.6}}}, {"quantity": "the work of adhesion (the least, where several interfaces were parted), in J/m²", "methods_and_checks": ["Plane-wave DFT, at 0 K, with the other methods as single points. Works of adhesion missed our lab check, on 12 similar pairs, nearly all with Cu. Clean cells at 0 K differed from the measurements, most of which were made hot, by 99% of their size on average (10 too high)."], "members": [{"member": "Cu(111)", "note": "3:4 cells of Ag:Cu, with their closest rows 30° apart and strains of up to 0.3%.", "r²SCAN": 2.04, "PBEsol": 2.21, "RPBE": 1.32}, {"member": "Ir(111)", "note": "12:13 cells of Ag:Ir, with their closest rows 16° apart and strains of up to 1.3%.", "r²SCAN": 2.44, "PBEsol": 2.65, "RPBE": 1.74}, {"member": "Rh(111)", "note": "13:16 cells of Ag:Rh, with their closest rows 14° apart and strains of up to 1.4%.", "r²SCAN": 2.34, "PBEsol": 2.53, "RPBE": 1.64}, {"member": "Ru(0001)", "note": "12:13 cells of Ag:Ru, with their closest rows 16° apart and strains of up to 1.6%.", "r²SCAN": 2.43, "PBEsol": 2.69, "RPBE": 1.76}, {"member": "W(110)", "note": "14:15 cells of Ag:W, with their closest rows 0° apart and strains of up to 1.6%.", "r²SCAN": 2.66, "PBEsol": 2.98, "RPBE": 2.06}], "agreement": {"margin": 0.05, "all methods": {"on_each_member's_sign": {"agree": 5, "disagree": 0}, "on_each_pair's_order": {"agree": 9, "disagree": 0, "too_close_to_tell": 1}}, "PBEsol against r²SCAN": {"on_each_member's_sign": {"agree": 5, "disagree": 0}, "on_each_pair's_order": {"agree": 9, "disagree": 0, "too_close_to_tell": 1}, "mean_difference": 0.23, "mean_absolute_difference_as_percent_of_the_mean_size": 9.7, "mean_absolute_difference_in_changes_between_members_as_percent_of_their_mean_size": 27.6}, "RPBE against r²SCAN": {"on_each_member's_sign": {"agree": 5, "disagree": 0}, "on_each_pair's_order": {"agree": 9, "disagree": 0, "too_close_to_tell": 1}, "mean_difference": -0.678, "mean_absolute_difference_as_percent_of_the_mean_size": 28.5, "mean_absolute_difference_in_changes_between_members_as_percent_of_their_mean_size": 20.1}}}]}